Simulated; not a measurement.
{"formula": "Ag2CuBr4", "space_group": "I-42m", "property": "band gap", "method": {"name": "HSE06, without phonons or spin–orbit coupling", "program": "dft", "known_error": "In our tests on 44 magnetic insulators of 3d metals, HSE06 missed the measured gap, mostly an edge of absorption, by 0.7 eV on average, and was usually too wide."}, "notes": ["Whether the gap is direct is judged in the zone of the magnetic cell, which is twice as large as the crystal's primitive cell and folds its bands.", "The remaining notes are on the crystal's structure and ground state.", "r²SCAN binds monovalent Cu in halides too weakly against divalent Cu and the metal, by 0.3 to 0.5 eV for each Cu atom in our tests against measurement. So it makes the real CuCl, CuBr and CuI unstable, and halides with less Cu too stable.", "r²SCAN+rVV10 can choose the wrong magnetic order, or give one to a crystal that really has none."], "caution": "The crystal's structure or ground state is in some doubt; see the notes after the results.", "structure": {"cell": {"a": 6.77, "c": 8.035}, "sites": [["Ag", "4d", 0, 0.5, 0.25], ["Cu", "2a", 0, 0, 0], ["Br", "8i", 0.2383, 0.2383, 0.0901]], "relaxed_in": "r²SCAN+rVV10", "starting_structure": "a calculated one from the Alexandria database"}, "values": {"band_gap_eV": 1.44, "gap_type": "indirect", "least_direct_gap_eV": 1.49, "sizes_of_the_largest_moments_within_atomic_spheres_μB": {"Cu": 0.57}}, "ground_state": {"method": "r²SCAN+rVV10", "program": "dft", "energy_above_hull_meV_per_atom": 49, "band_gap_eV": 0.34, "magnetic_order": "antiferromagnetic"}, "notes_on_the_results": {"notes": ["The remaining notes are on the crystal's structure and ground state.", "The crystal's relaxation moved far from the starting structure."]}, "run_times": {"this_property": ["HSE06 single point with band energies (14 atoms, 32 k-points, bands at 3 k-points, spin-polarised): 3.0 min on 16 vCPUs (Intel Xeon)."]}}